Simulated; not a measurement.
{"formula": "Ba8Y3Pt4O18", "space_group": "Pm-3m", "property": "magnetic moments under pressure", "method": {"name": "r²SCAN, from cells of slightly less and more volume with the shape and atoms relaxed, at 0 K", "program": "dft", "known_error": "In our tests of r²SCAN on three strongly magnetic metals, the net moment's fall with pressure was within 12% of the measured one in two of them, but three times too small in YFe₂, and in 29 crystals whose d ln m/d ln V was 1 or more, another meta-GGA found no magnetic order in half, and typically differed by a factor of two in the rest."}, "notes": ["The values leave out spin–orbit coupling.", "The remaining notes are on the crystal's structure and ground state.", "Without a U, r²SCAN can turn an insulating oxide or halide with moments into a metal.", "r²SCAN can give a metal moments that are too large, or that the real one lacks, and can choose the wrong order."], "structure": {"cell": {"a": 8.391}, "sites": [["Ba", "8g", 0.2629, 0.2629, 0.2629], ["Y", "3c", 0, 0.5, 0.5], ["Pt", "1b", 0.5, 0.5, 0.5], ["Pt", "3d", 0.5, 0, 0], ["O", "6f", 0.262, 0.5, 0.5], ["O", "12h", 0.2378, 0.5, 0]], "relaxed_in": "r²SCAN", "starting_structure": "a guess, made by putting other elements into another crystal's structure, and relaxing or resizing it with learned potentials"}, "values": {"log_moment_slope_with_log_volume": null, "hydrostatic_bulk_modulus_GPa": 108}, "ground_state": {"method": "r²SCAN", "program": "dft", "energy_above_hull_meV_per_atom": 1, "magnetic_order": "ferromagnetic", "kind_of_order_is_decided_in_this_method": false}, "notes_on_the_results": {"notes": ["With 2% less and more volume (steps of 0.02 in ln V), and the shape and atoms relaxed, in the same magnetic order, the pressure changes by +2.25 and −2.05 GPa, which is a bulk modulus of 108 GPa.", "The moments are too weak for a slope, at 0.034 μB per atom. From the squeezed cell to the stretched one, the integral of the spin density's size is 0.034, 0.034 and 0.034 μB per atom.", "The remaining notes are on the crystal's structure and ground state.", "The ground state's Fermi level lies less than 0.1 eV below a gap of about 0.6 eV, with 1 hole between them for every 33 atoms.", "Spin–orbit coupling takes the ground state's density of states at the Fermi level from 0.41 to 0.56 per eV per atom."]}, "run_times": {"this_property": ["r²SCAN relaxation in a fixed cell, 3 runs (33 atoms, 256 k-points, spin-polarised): from 63 s (2 steps) to 93 s (4 steps) on 16 vCPUs (Intel Xeon), summing to 4.1 min."]}}